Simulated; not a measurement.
{"formula": "Fe5Rh6Cu", "space_group": "Cmmm", "property": "plasma frequency and Fermi velocity", "method": {"name": "r²SCAN", "program": "The DFT code and BoltzTraP2 26.3.1", "known_error": "In our tests on 28 metals, its plasma frequencies missed the measured ones by 13% in the median and were mostly too high, most of all in the magnets Fe and FeSn, at 1.7 and 2.6 times the measured."}, "notes": ["BoltzTraP2 interpolated the bands from 605 irreducible k-points. The sums over the Fermi surface are at 300 K, without spin–orbit coupling. The plasma frequency is Drude's, unscreened. All electrons are taken to have one mean free path λ, which isn't calculated. Correlations that make electrons heavier are left out.", "These are the figures of the magnetic order that is given, and can change much with that order.", "The remaining notes are on the crystal's structure and ground state.", "r²SCAN can give a metal moments that are too large, or that the real one lacks, and can choose the wrong order."], "caution": "The crystal's structure or ground state is in some doubt; see the notes after the results.", "structure": {"cell": {"a": 4.226, "b": 12.66, "c": 5.969}, "sites": [["Fe", "2a", 0, 0, 0], ["Fe", "4i", 0, 0.3326, 0], ["Fe", "4j", 0, 0.3381, 0.5], ["Rh", "4l", 0, 0.5, 0.2446], ["Rh", "8n", 0, 0.1692, 0.2495], ["Cu", "2d", 0, 0, 0.5]], "relaxed_in": "r²SCAN", "starting_structure": "a calculated one from the Alexandria database"}, "values": {"plasma_frequency_eV": 4.71, "rms_fermi_velocity_1e5_m_per_s": 8.28, "resistivity_times_mean_free_path_1e-16_ohm_m2": 23.4, "lowest_plasma_frequency_eV": 4.58, "highest_plasma_frequency_eV": 4.84, "resistivity_times_mean_free_path_along_best_axis_1e-16_ohm_m2": 21.2, "resistivity_times_mean_free_path_along_worst_axis_1e-16_ohm_m2": 26.1, "spin_polarisation_of_current_percent": 95}, "ground_state": {"method": "r²SCAN", "program": "dft", "energy_above_hull_meV_per_atom": 0, "magnetic_order": "ferromagnetic"}, "notes_on_the_results": {"notes": ["The plasma frequency is 4.84 eV along c, 4.70 along b and 4.58 along a, with a root mean square of 4.71.", "The resistivity times λ is 21.2 × 10⁻¹⁶ Ω m² along c, 23.5 along a and 26.1 along b, with a harmonic mean of 23.4.", "The mean plasma frequency is 4.65 eV for the majority spin and 0.72 eV for the minority spin, which add in squares. In these sums the two spins have 0.08 and 0.08 states per eV and atom, with root-mean-square velocities of 11.7 and 1.77 × 10⁵ m/s. With one relaxation time, the current's spin polarisation is 95%, in favour of the majority spin.", "The remaining notes are on the crystal's structure and ground state.", "The ground state leaves out spin–orbit coupling, which is strong on Rh, and can change or remove the moments, and with them the order and any gap."]}, "run_times": {"this_property": ["r²SCAN single point with band energies, 6 runs (12 atoms, 540 k-points, spin-polarised): from 27 s (bands at 302 k-points) to 50 s (bands at 320 k-points) on 16 vCPUs (AMD EPYC), summing to 3.7 min.", "BoltzTraP2, band interpolation and Boltzmann transport, 3 runs (12 atoms): from 26 s (14 bands, 99 irreducible k-points) to 27 s (15 bands, 228 irreducible k-points) on 4 vCPUs (AMD EPYC), summing to 79 s.", "Together these used 64 vCPU-minutes."]}}